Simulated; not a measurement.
{"conductor": "Ru (hcp)", "boundary": "(21-31) twin boundary", "disorientation_deg": 32, "guest": "Ti", "series": ["The resistance that guests add to the (21-31) twin boundary of Ru (hcp)", "The resistance that Ti adds to conductors' grain boundaries"], "method": "Landauer transmission at zero bias between two semi-infinite perfect crystals, from plane-wave PAW DFT in our DFT code, in r²SCAN, PBEsol and LAK (the meta-GGA of Lebeda, Aschebrock and Kümmel), all on one structure. The junction's potential comes from a slab of 108 atoms, with about 15 Å or more of each crystal, k-points that span 38 Å or more, a Gaussian smearing of 0.1 eV and no search for lower electronic states. Each crystal's potential comes from a bulk run of its own. The plane waves fade out smoothly around 450 eV in r²SCAN, 360 eV in PBEsol and 570 eV in LAK. The conductance per area, G, is averaged over the electrons' energies at 300 K, with the atoms at rest, and is summed over 530 inequivalent k-points in r²SCAN, which the program refined. With G₁ and G₂ the perfect crystals' ballistic conductances, the specific resistance is 1/G − (1/G₁ + 1/G₂)/2, a formula that takes the arriving electrons' directions to be randomised. 1 fΩ m² is 10⁻¹⁵ Ω m². Those sizes and methods are of the cell with 3.21 guests per nm². The clean boundary has the same cutoffs, in its own repeat.", "structure_found_by": "The clean boundary is flat, ordered and at 0 K. 1,665 trials on interatomic potentials, ranked by the learned potential PET-MAD, proposed its forms. r²SCAN relaxed the best in a periodic bicrystal, whose boundaries are about 12 Å apart, and this is the lowest that ended soundly, or the simplest that ties with it. It was then set between two perfect crystals at r²SCAN's lattice, which were held at the offset of that bicrystal's grains, and r²SCAN relaxed the 18 Å between them again, in a slab with about 7 Å or more of each. At 1.07 guests per nm², a learned potential proposed the guest's sites, r²SCAN relaxed 7 of them, and the lowest sound one was taken. Each denser cell starts from that site in a smaller repeat, with no new search, so it needn't be the lowest form at its coverage, and whether it would form wasn't calculated. Every cell was relaxed as a bicrystal with guests at one of its two boundaries, whose grains could part and slide, and then between perfect crystals as the clean one was. The guests are an ordered array, and not a random one. The dilute guest had no moment over 0.1 μB, so no cell has spin.", "tests": "On 15 ordered grain boundaries in 11 conductors, 25 Å of each crystal in the slab changed the resistance by at most 0.5%. Relaxing a region about 10 Å thicker around each of those boundaries changed its resistance by at most 2%. As a second code, SIESTA with TBtrans repeated 200 of our smaller ordered boundaries in PBEsol, on the same structures and by the same formula. Of those, 95 had a guest, and 183 were drawn at random. It gave no result on 2 more. Our DFT code's whole resistance differed from SIESTA's by a median 1.3%, and by at most 20%. In seven null tests, in which the guest was the host's own atom in a shaken supercell, the resistance came within 1.5% of the clean boundary's, and our margin for a real change is twice that. Without the refined run, what the guests add in the main method moved by a median 0.2% of the clean boundary's resistance, and by at most 3%, in 51 cells of 19 cases. A null test at copper's coherent twin was then 3.6% off, so without that run the margin is 7% at a boundary that reflects under a tenth.", "lab_check": "We found no usable measurement of what a known amount of an impurity adds to a boundary's resistance. On elemental metals' clean boundaries this method missed its lab check, as in earlier studies, since real polycrystals resisted up to several times as much.", "the_dilute_site": {"about": "In r²SCAN, PBEsol and RPBE, on r²SCAN's structures, scaled to each method's lattice, at a fixed length and at 0 K. A negative energy favours the boundary over the guest's lowest site in the bulk. In 20 tests, twice the area moved such an energy by about 0.04 eV on average (3 to 6% of the mean size), and by 0.2 eV at most. The lab check above isn't of these energies.", "sort": "in place of Ru", "distance_from_the_boundary's_plane_A": 0.52, "segregation_energy_eV": {"r²SCAN": -0.5, "PBEsol": -0.53, "RPBE": -0.48}}, "by_coverage": [{"guests_per_nm2": 1.07, "guests'_spacing_along_their_rows_and_between_those_A": [8.9, 10.5], "doubts": ["Some of these results are doubtful; see the notes after them."], "results": {"r²SCAN": {"specific_resistance_fOhm_m2": 0.796, "conductance_per_fOhm_m2": 0.6872, "perfect_crystal's_ballistic_conductance_per_fOhm_m2": 1.52, "percent_of_channels_reflected": 54.7, "program's_estimate_of_the_k_sum's_error_in_the_conductance_percent": 0.9}, "PBEsol": {"specific_resistance_fOhm_m2": 0.793, "conductance_per_fOhm_m2": 0.6873, "perfect_crystal's_ballistic_conductance_per_fOhm_m2": 1.51, "percent_of_channels_reflected": 54.5, "program's_estimate_of_the_k_sum's_error_in_the_conductance_percent": 0.9}, "LAK": {"specific_resistance_fOhm_m2": 0.809, "conductance_per_fOhm_m2": 0.6818, "perfect_crystal's_ballistic_conductance_per_fOhm_m2": 1.52, "percent_of_channels_reflected": 55.1, "program's_estimate_of_the_k_sum's_error_in_the_conductance_percent": 0.9}}, "clean_boundary's_specific_resistance_fOhm_m2": {"r²SCAN": 0.767, "PBEsol": 0.767, "LAK": 0.778}, "added_resistance_fOhm_m2": {"r²SCAN": 0.029, "PBEsol": 0.026, "LAK": 0.03}, "added_as_percent_of_the_clean": {"r²SCAN": 4, "PBEsol": 3, "LAK": 4}, "agreement": "All 3 methods with a value have it raise the resistance, by 3% to 4%.", "in_r²SCAN": {"guest's_neighbours_within_1.25_times_its_shortest_bonds_A": {"Ru": [2.49, 2.5, 2.64, 2.75, 2.76, 2.81, 2.86, 2.86, 2.98, 3.0]}, "widening_over_the_clean_boundary_A": 0.02, "grains'_slide_from_the_start_A": 0.02, "largest_change_in_a_distance_under_3.5_A_from_the_start_A": 0.02, "guest's_Bader_charge_e": 1.46}, "notes_on_the_results": {"doubts": ["In r²SCAN and PBEsol and LAK this cell or the clean one lacks the second, refined self-consistent run, so their difference is less sure."]}}, {"guests_per_nm2": 3.21, "guests'_spacing_along_their_rows_and_between_those_A": [5.0, 6.2], "doubts": ["Some of these results are doubtful; see the notes after them."], "results": {"r²SCAN": {"specific_resistance_fOhm_m2": 0.877, "conductance_per_fOhm_m2": 0.6508, "perfect_crystal's_ballistic_conductance_per_fOhm_m2": 1.52, "percent_of_channels_reflected": 57.0, "program's_estimate_of_the_k_sum's_error_in_the_conductance_percent": 0.8}, "PBEsol": {"specific_resistance_fOhm_m2": 0.871, "conductance_per_fOhm_m2": 0.6519, "perfect_crystal's_ballistic_conductance_per_fOhm_m2": 1.51, "percent_of_channels_reflected": 56.8, "program's_estimate_of_the_k_sum's_error_in_the_conductance_percent": 0.8}, "LAK": {"specific_resistance_fOhm_m2": 0.893, "conductance_per_fOhm_m2": 0.6444, "perfect_crystal's_ballistic_conductance_per_fOhm_m2": 1.52, "percent_of_channels_reflected": 57.5, "program's_estimate_of_the_k_sum's_error_in_the_conductance_percent": 0.8}}, "clean_boundary's_specific_resistance_fOhm_m2": {"r²SCAN": 0.767, "PBEsol": 0.767, "LAK": 0.778}, "added_resistance_fOhm_m2": {"r²SCAN": 0.109, "PBEsol": 0.104, "LAK": 0.115}, "added_as_percent_of_the_clean": {"r²SCAN": 14, "PBEsol": 14, "LAK": 15}, "agreement": "All 3 methods with a value have it raise the resistance, by 14% to 15%.", "in_r²SCAN": {"guest's_neighbours_within_1.25_times_its_shortest_bonds_A": {"Ru": [2.5, 2.5, 2.64, 2.78, 2.78, 2.84, 2.87, 2.88, 2.99, 3.03]}, "widening_over_the_clean_boundary_A": 0.08, "grains'_slide_from_the_start_A": 0.08, "largest_change_in_a_distance_under_3.5_A_from_the_start_A": 0.07, "guest's_Bader_charge_e": 1.46}, "notes_on_the_results": {"doubts": ["In r²SCAN and PBEsol and LAK this cell or the clean one lacks the second, refined self-consistent run, so their difference is less sure."]}}], "the_boundary": {"about": "In r²SCAN, for the clean boundary in the periodic bicrystal. A bond joins atoms within 3.24 Å. An atom is disturbed if its neighbours lie, as a root mean square, over a tenth of the shortest bond from their places in either grain.", "lattice_constants_A": [2.704, 2.704, 4.262], "energy_J_m2": 1.965, "excess_volume_A3_per_A2": 0.3, "repeat's_area_A2": 31.1, "the_boundary's_plane_is": "no mirror or glide plane", "disturbed_atoms_per_nm2": 35.3, "net_bonds_missing_per_nm2": 22.5, "shortest_distances_A": {"bicrystal": {"Ru–Ru": 2.33}, "bulk": {"Ru–Ru": 2.64}}}, "structure_at_3.21_guests_per_nm2": {"guest's_place_among_the_atoms_between_counted_from_0": 20, "repeat_in_the_plane_A": [[5.0477, 0.0, 0.0], [-1.4262, 6.1701, 0.0]], "lower_crystal": {"fills_the_heights_below_A": 3.778, "vectors_A": [[5.0477, 0.0, 0.0], [-1.4262, 6.1701, 0.0], [1.4486, 2.1125, 0.8666]], "atoms_A": [["Ru", -0.526, 2.919, 6.017], ["Ru", -3.049, 2.623, 6.739]]}, "atoms_between_A": [["Ru", 1.273, 2.46, 4.139], ["Ru", 0.203, 4.867, 4.289], ["Ru", 2.725, 4.57, 5.012], ["Ru", 3.077, 0.804, 5.152], ["Ru", 0.55, 0.515, 5.866], ["Ru", -0.525, 2.921, 6.015], ["Ru", 2.002, 2.617, 6.727], ["Ru", 0.922, 5.032, 6.883], ["Ru", 3.447, 4.746, 7.631], ["Ru", 3.807, 0.977, 7.76], ["Ru", 1.275, 0.671, 8.476], ["Ru", 0.196, 3.096, 8.601], ["Ru", 2.747, 2.805, 9.297], ["Ru", 1.622, 5.173, 9.526], ["Ru", -0.912, 4.908, 10.258], ["Ru", 4.538, 1.12, 10.377], ["Ru", 2.02, 0.894, 10.977], ["Ru", 0.929, 3.227, 11.112], ["Ru", 3.376, 2.927, 11.913], ["Ru", 2.219, 5.442, 12.186], ["Ti", 0.854, -0.008, 12.992], ["Ru", 0.533, 3.584, 13.419], ["Ru", 4.057, 1.522, 14.105], ["Ru", 3.075, 3.95, 14.156], ["Ru", 1.543, 1.825, 14.96], ["Ru", 1.26, 5.584, 14.998], ["Ru", -1.297, 5.886, 15.767], ["Ru", -0.227, 3.497, 15.978], ["Ru", 2.31, 3.768, 16.657], ["Ru", 3.393, 1.375, 16.772], ["Ru", 0.879, 1.665, 17.506], ["Ru", 0.523, 5.431, 17.646], ["Ru", 3.042, 5.726, 18.364], ["Ru", 4.118, 3.309, 18.529], ["Ru", 1.593, 3.611, 19.259], ["Ru", 2.673, 1.201, 19.386], ["Ru", 0.147, 1.499, 20.118], ["Ru", -0.207, 5.26, 20.253], ["Ru", 2.318, 5.557, 20.974], ["Ru", 3.39, 3.152, 21.129]], "upper_crystal": {"fills_the_heights_above_A": 21.485, "vectors_A": [[-5.0477, 0.0, 0.0], [1.4262, -6.1701, 0.0], [-1.4486, -2.1125, 0.8666]], "atoms_A": [["Ru", 4.117, 3.313, 18.524], ["Ru", 6.641, 3.61, 19.246]]}}, "run_times": ["r²SCAN relaxation between two leads, in our DFT code (72 atoms): 11 s on one H200.", "r²SCAN relaxation of a bicrystal and its third vector, in our DFT code, 2 runs (168 atoms): 310 to 331 s each on 32 vCPUs (AMD EPYC 9755, Intel Xeon).", "r²SCAN relaxation between two leads, in our DFT code, 2 runs (72 to 216 atoms): 225 to 995 s each on 32 vCPUs (AMD EPYC 9755).", "r²SCAN transmission in our DFT code (324 atoms): 494 s on one H100.", "PBEsol transmission in our DFT code, 2 runs (108 to 324 atoms): 102 to 540 s each on one H100.", "LAK transmission in our DFT code (324 atoms): 651 s on one H100.", "r²SCAN transmission in our DFT code, 2 runs (108 atoms): 1,411 to 1,850 s each on 32 vCPUs (AMD EPYC, AMD EPYC 9755).", "LAK transmission in our DFT code, 2 runs (108 atoms): 2,208 to 2,725 s each on 32 vCPUs (AMD EPYC 9755).", "r²SCAN relaxation of a bicrystal and its third vector, in our DFT code, 2 runs (56 atoms): 125 to 336 s each on 16 vCPUs (Intel Xeon, Intel Xeon 6975P-C).", "PBEsol transmission in our DFT code (108 atoms): 1,398 s on 32 vCPUs (Intel Xeon)."]}